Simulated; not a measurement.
{"property": "formation energy and charge levels of a defect in a 2D semiconductor or insulator", "host": "monolayer MoTe₂ (2H)", "formula": "MoTe2", "defect": "Cu on a site of Mo beside O on a site of Te", "symbol": "Cu_Mo–O_Te", "series": ["Atoms on a site of Mo, beside O on a site of Te, in monolayer MoTe₂, with what is put in changing", "Monolayers with Cu on the site of a cation beside O on the site of an anion, with the host changing"], "method": "Plane-wave PAW DFT in our DFT code, on a free-standing monolayer that repeats only in its plane, with no symmetry and no vibrations. r²SCAN+rVV10 made 102 rough relaxations in a cell of 36 sites at one k-point, from different sites, remade bonds, random moves and net spins, and from the lowest neutral shapes among 120 relaxations in a learned potential. The search had no starts from the learned potential PET-MAD. In 3,051 other cases its starts gave a neutral form over 0.1 eV (4% of a typical gap) below the other first starts' in 1.0%, and such a form of another defect in 2.4%. That test covered only neutral states. r²SCAN+rVV10 relaxed the lowest few at each charge in the main cell of 108 sites at Γ, and HSE06, which has no dispersion here, relaxed the lowest few of those, and each charge's shape at the next. r²SCAN+rVV10 also tried HSE06's lowest. rev-vdW-DF2 relaxed only r²SCAN+rVV10's lowest, or failing that HSE06's. Each of these three functionals has its own lattice, which is held. Forces were brought under 0.025 eV/Å. The charges from −2 to +2 were tried. The screened hybrid is a single point on HSE06's structure. It is r²SCAN with a share of exact exchange that follows the sheet's calculated screening, from 5% at short range to 100% at long range. Spin–orbit coupling is only in the values that name it, which are single points with any moment along the normal. Each listed charge's lowest state in the main cell was tested by our DFT code's search for lower electronic states. A charged cell is corrected to a lone defect by our own form of the dielectric-slab correction (after Komsa and others, Phys. Rev. X 4, 031044), with r²SCAN+rVV10's static polarisabilities and the far atoms' potentials.", "lab_check_and_known_error": "This kind missed its lab check for levels, sites and ionisation energies, and passed it for the type of doping. The levels were measured by tunnelling in Mo and W dichalcogenides on substrates, while these sheets are free, and are themselves uncertain by 0.1 to 0.35 eV. With spin–orbit shifts added, HSE06's one-electron levels missed 21 measured depths by 0.30 eV on average (14% of the gap, against a mark of 10%), mostly by being shallower, and ordered 87% of clearly different pairs rightly. Its charge transition levels missed 12 by 0.29 eV (15%), the screened hybrid's by 0.27 (14%), and both ordered only 55% rightly. HSE06 had the measured type of doping in 24 of 26 cases, and the site, shape or spin in 10 of 14, some of them measured on thicker crystals, and two hosts' ionisation energies missed by 3% on average. Before doubtful measurements were set aside those were 25 of 29, 10 of 15 and, for three hosts, 6%. No formation energy was checked against a measurement. In r²SCAN+rVV10, and mostly in Mo and W dichalcogenides, a cell about twice as large moved formation energies and levels by 0.02 eV on average (under 1% of the mean energy or gap), though a shallow carrier's can move by 0.2. In that functional VASP repeated 49 formation energies to 0.02 eV on average (0.7% of their mean size), and 99 levels to under 0.01 eV (0.3% of the gap). In 59 cases from across this kind, a search with three times the starts found an HSE06 state that was over 0.1 eV lower (4% of a typical gap) at 10 of 195 charges, by up to 0.85 eV, though at none in a Mo or W dichalcogenide.", "definitions": "A defect counts as named while its guests stay near their sites and no other atom leaves its own by most of a bond. Other defects of the same atoms, such as swaps, weren't searched in full. Charge transition levels are thermodynamic, between the lowest shapes and spins found at each charge, and include the weakly screened energy of charging a sheet in vacuum. Of the band gaps, only the screened hybrid's and G₀W₀'s have that energy too, so a level just beyond another method's edge (a negative depth) can be inside a free sheet's gap. The screened hybrid's depths can be a few tenths of an eV too large, as its gap is mostly wider than G₀W₀'s and lacks spin–orbit coupling. A substrate or a dielectric would narrow the gap, and make donors and acceptors shallower. A carrier spreads over the cell if its mean weight on the outer half of the atoms is over 60% of that on all. A charge that is only such a carrier isn't counted, and a method that doesn't hold a charge has no value for its levels. A defect that is positive at mid-gap acts as a donor, and one that is negative as an acceptor, while a neutral one may still be a deep trap. There two charges are given where a level lies within 0.1 eV, and a neutral defect's spread carrier counts as given up. The screening length is 2π times the in-plane polarisability. One-electron levels are Kohn–Sham eigenvalues above that method's valence band, aligned by the far atoms with no charge correction. They're among the ten bands on either side of the last filled one, less those that spread over the cell. Without spin or spin–orbit coupling each holds two electrons. HSE06's solid reservoirs have r²SCAN+rVV10's cells, which are scaled to its own minimum unless they hold layers, chains or molecules. In a limit that is rich in one of the host's elements, the monolayer sets the other's, and no further compound is considered. A method in which the monolayer is unstable against its elements has no such limits. Heights count from the bent sheet, and nearest atoms are in Å from the defect's middle, with z along the normal. Moments are Hirshfeld's. A small v is a vacancy.", "notes": ["Cu_Mo–O_Te(+1) is counted, in r²SCAN+rVV10 and the runs that start from it, with another shape. There: One Cu lies 0.28 Å along the normal and 0.52 Å sideways from a site of Mo, with 5 Te at 2.55 (×2), 2.57 (×2) and 2.83 Å and 2 Mo at 3.18 Å. One O lies 0.79 Å inwards and 0.40 Å sideways from a site of Te, with 2 Mo at 1.94 Å. The two sites are 2.71 Å apart. Of the host's atoms, these have drawn together: Mo–Mo from 3.54 to 3.10 Å. The Cu and the O are 3.26 Å apart.", "Cu_Mo–O_Te(0) is counted, in r²SCAN+rVV10 and the runs that start from it, with a net spin of 1 μB.", "Cu_Mo–O_Te(0) has another spin within 0.05 eV in HSE06, so its spin is undecided.", "Cu_Mo–O_Te(-1) is counted, in r²SCAN+rVV10 and the runs that start from it, with a net spin of 0 μB.", "Cu_Mo–O_Te(-1) has opposed moments in HSE06, which favours them, so it may be a broken-symmetry stand-in for the true spin state. Its largest moment is 0.8 μB there, and 0.5 in r²SCAN+rVV10.", "Cu_Mo–O_Te(-2) has opposed moments in HSE06, which favours them, so it may be a broken-symmetry stand-in for the true spin state. Its largest moment is 0.9 μB there, and 0.8 in r²SCAN+rVV10.", "Cu_Mo–O_Te(-2) ended with other moments in rev-vdW-DF2 than it started with.", "In HSE06 the level to the charge +2 lies well inside the valence band, and isn't listed.", "In HSE06 the charge +1 is stable over less than 0.15 eV, which is within the method's error.", "In HSE06 the charge -2 is stable over less than 0.15 eV, which is within the method's error."], "host_values": {"lattice_constants_Å": {"HSE06": [3.512], "r²SCAN+rVV10": [3.54], "rev-vdW-DF2": [3.538]}, "bonds_in_HSE06_Å": {"Mo–Te": [2.7]}, "band_gap_eV": {"HSE06": 1.57, "screened hybrid": 1.9, "r²SCAN+rVV10": 1.17, "rev-vdW-DF2": 1.11, "r²SCAN+rVV10 with spin–orbit coupling": 1.04, "G₀W₀ from r²SCAN, on HSE06's structure": 1.67}, "valence_band_from_the_vacuum_eV": {"HSE06": -5.22, "screened hybrid": -5.4, "r²SCAN+rVV10": -5.08, "rev-vdW-DF2": -5.08, "r²SCAN+rVV10 with spin–orbit coupling": -4.95}, "static_screening_length_in_r²SCAN+rVV10_Å": 67.6, "carriers_trapped_by_the_perfect_sheet": {"about": "In the same cells and methods, the sheet with no defect was searched for a pair of holes or of electrons that traps itself, from joined atoms and broken bonds, and in HSE06 for a single carrier, from a few distortions. A positive depth means that they are lower trapped than in the band, and a negative one that the state is metastable. No barrier to trapping was calculated, and none of this was checked against a measurement.", "states": [{"carriers": "an electron", "structure_in_HSE06": "No bond is made or broken. The largest moment is 0.78 μB, on Mo.", "transition": "(0/-1)", "below_the_conduction_band_eV": {"HSE06": -0.06, "screened hybrid": 0.02}}, {"carriers": "two electrons", "structure_in_HSE06": "No bond is made or broken. The largest moment is 0.80 μB, on Mo.", "transition": "(0/-2)", "below_the_conduction_band_eV": {"HSE06": -0.33, "screened hybrid": -0.24}}]}, "formation_energy_eV_per_formula_unit": {"HSE06": -1.0, "r²SCAN+rVV10": -0.66, "rev-vdW-DF2": -0.53}}, "formation_energy_when_neutral_eV": {"caution": "Some of these results are doubtful; see the notes after them.", "from fcc Cu, O₂ gas, bcc Mo and solid Te (P3_121)": {"HSE06": 1.83, "r²SCAN+rVV10": 1.26, "rev-vdW-DF2": 1.13}, "on the two limits": "They are lower bounds, since a guest's own compounds with the host's elements may form first, which can raise them by several eV.", "Mo-rich, with Cu from fcc Cu and O from O₂ gas": {"HSE06": 1.33, "r²SCAN+rVV10": 0.93, "rev-vdW-DF2": 0.87}, "Te-rich, with Cu from fcc Cu and O from O₂ gas": {"HSE06": 0.83, "r²SCAN+rVV10": 0.6, "rev-vdW-DF2": 0.6}, "notes_on_the_results": {"caution": ["At the charge 0, r²SCAN+rVV10 has another shape or spin than HSE06, and rev-vdW-DF2 starts from that."]}}, "energy_to_part_it_into_its_two_neutral_defects_eV": {"HSE06": 0.26, "r²SCAN+rVV10": 0.21, "rev-vdW-DF2": 0.24}, "charge_with_the_Fermi_level_at_mid_gap": {"HSE06": "0 or -1", "screened hybrid": "0", "r²SCAN+rVV10": "0 or -1", "rev-vdW-DF2": "0 or -1"}, "charges_stable_within_the_gap": {"HSE06": [1, 0, -1, -2], "screened hybrid": [1, 0, -1, -2]}, "charge_transition_levels": [{"transition": "(+1/0)", "from_the_vacuum_eV": {"HSE06": -5.1, "screened hybrid": -5.08, "r²SCAN+rVV10": -5.11, "rev-vdW-DF2": -5.13, "r²SCAN+rVV10 with spin–orbit coupling": -5.08}, "above_the_valence_band_eV": {"HSE06": 0.12, "screened hybrid": 0.32, "r²SCAN+rVV10": -0.03, "rev-vdW-DF2": -0.05, "r²SCAN+rVV10 with spin–orbit coupling": -0.13}, "below_the_conduction_band_eV": {"HSE06": 1.45, "screened hybrid": 1.58, "r²SCAN+rVV10": 1.21, "rev-vdW-DF2": 1.16, "r²SCAN+rVV10 with spin–orbit coupling": 1.17}, "notes_on_the_results": {"caution": ["At the charge +1, r²SCAN+rVV10 has another shape or spin than HSE06, and rev-vdW-DF2 starts from that. At the charge 0, r²SCAN+rVV10 has another shape or spin than HSE06, and rev-vdW-DF2 starts from that."]}}, {"transition": "(0/-1)", "from_the_vacuum_eV": {"HSE06": -4.41, "screened hybrid": -4.32, "r²SCAN+rVV10": -4.4, "rev-vdW-DF2": -4.45, "r²SCAN+rVV10 with spin–orbit coupling": -4.38}, "above_the_valence_band_eV": {"HSE06": 0.81, "screened hybrid": 1.08, "r²SCAN+rVV10": 0.68, "rev-vdW-DF2": 0.63, "r²SCAN+rVV10 with spin–orbit coupling": 0.57}, "below_the_conduction_band_eV": {"HSE06": 0.76, "screened hybrid": 0.82, "r²SCAN+rVV10": 0.5, "rev-vdW-DF2": 0.48, "r²SCAN+rVV10 with spin–orbit coupling": 0.47}, "notes_on_the_results": {"caution": ["At the charge 0, r²SCAN+rVV10 has another shape or spin than HSE06, and rev-vdW-DF2 starts from that. At the charge -1, r²SCAN+rVV10 has another shape or spin than HSE06, and rev-vdW-DF2 starts from that."]}}, {"transition": "(-1/-2)", "caution": "Some of these results are doubtful; see the notes after them.", "from_the_vacuum_eV": {"HSE06": -3.74, "screened hybrid": -3.73, "r²SCAN+rVV10": -3.7, "rev-vdW-DF2": -3.71, "r²SCAN+rVV10 with spin–orbit coupling": -3.68}, "above_the_valence_band_eV": {"HSE06": 1.48, "screened hybrid": 1.67, "r²SCAN+rVV10": 1.38, "rev-vdW-DF2": 1.37, "r²SCAN+rVV10 with spin–orbit coupling": 1.27}, "below_the_conduction_band_eV": {"HSE06": 0.09, "screened hybrid": 0.23, "r²SCAN+rVV10": -0.2, "rev-vdW-DF2": -0.27, "r²SCAN+rVV10 with spin–orbit coupling": -0.23}, "notes_on_the_results": {"caution": ["In HSE06 the perfect sheet's own level for trapped electrons is deeper than this one or within 0.2 eV of it, so in this step the defect holds them little better, if at all. At the charge -1, r²SCAN+rVV10 has another shape or spin than HSE06, and rev-vdW-DF2 starts from that."]}}], "agreement_of_the_methods": "HSE06, r²SCAN+rVV10 and rev-vdW-DF2 agree on the sign of the formation energy from the elements, and span 0.70 eV, or 38% of the largest. HSE06, screened hybrid, r²SCAN+rVV10 and rev-vdW-DF2 agree on its charge at mid-gap, though a level lies close to there. From the vacuum, the 4 functionals' (+1/0) levels span 0.05 eV, or 3% of HSE06's gap. From the vacuum, the 4 functionals' (0/-1) levels span 0.13 eV, or 8% of HSE06's gap. From the vacuum, the 4 functionals' (-1/-2) levels span 0.04 eV, or 3% of HSE06's gap.", "states": [{"charge": 1, "method": "HSE06", "net_spin_μB": 2, "structure": "One Cu lies 0.69 Å sideways from a site of Mo, with 4 Te at 2.51 Å and 2 Mo at 3.09 Å. From it, that site's other neighbours are 1 Te at 3.77 Å. One O lies 0.98 Å inwards and 0.32 Å sideways from a site of Te, with 2 Mo at 1.85 and 2.02 Å. The two sites are 2.71 Å apart. Of the host's atoms, these have drawn together: Mo–Mo from 3.51 to 3.06 Å. The Cu and the O are 3.13 Å apart.", "largest_moments_μB": ["Mo 0.63", "Mo 0.55", "Mo 0.50", "Mo 0.40", "Mo -0.17", "Mo 0.12", "Mo -0.11"], "Bader_charges_e": ["Cu +0.17", "O -1.03"], "one_electron_levels_in_the_gap_eV": {"HSE06": ["0.03: up, filled, 61% on Te, 36% on Mo", "0.73: up, empty, 66% on Mo, 27% on Te, 5% on O", "1.00: up, empty, 70% on Te, 15% on Cu, 15% on Mo", "1.08: up, empty, 73% on Mo, 25% on Te", "1.56: up, empty, 61% on Mo, 38% on Te", "0.04: down, filled, 60% on Te, 36% on Mo", "0.75: down, empty, 64% on Mo, 31% on Te", "0.87: down, empty, 65% on Mo, 29% on Te", "1.03: down, empty, 66% on Te, 20% on Mo, 14% on Cu", "1.15: down, empty, 66% on Mo, 28% on Te"], "r²SCAN+rVV10 with spin–orbit coupling": ["0.26: empty", "0.30: empty", "0.39 (×2): empty", "0.52: empty", "0.68 (×2): empty"]}, "charge_correction_eV": 0.63, "nearest_atoms": ["Cu 0.01 -1.52 -0.02", "O -0.01 1.52 0.72", "Mo 1.43 2.33 -0.11", "Mo -1.63 2.30 -0.19", "Te 1.77 -1.91 -1.75", "Te 1.75 -1.89 1.74", "Te -1.79 -1.84 1.71", "Te -1.78 -1.87 -1.74", "Te -0.06 1.49 -2.29", "Mo 1.83 -4.02 0.01", "Mo -1.87 -3.99 -0.01", "Te 3.28 1.23 1.68", "Te -3.37 1.25 1.68", "Te -1.74 4.24 1.70", "Te 1.68 4.28 1.73", "Mo -3.62 -0.81 -0.04", "Mo 3.57 -0.89 0.00", "Te -0.03 -4.93 -1.77", "Te -0.04 -4.92 1.77", "Mo -0.03 5.31 -0.10", "Te 3.36 1.19 -1.75"], "next_states_found": [{"higher_by_eV": {"HSE06": 0.09}, "net_spin_μB": 2, "structure": "One Cu lies 0.23 Å along the normal and 0.53 Å sideways from a site of Mo, with 5 Te at 2.55 (×4) and 2.91 Å and 2 Mo at 3.17 Å. One O lies 0.81 Å inwards and 0.39 Å sideways from a site of Te, with 2 Mo at 1.94 Å. The two sites are 2.71 Å apart. Of the host's atoms, these have drawn together: Mo–Mo from 3.51 to 3.08 Å. The Cu and the O are 3.19 Å apart."}, {"higher_by_eV": {"HSE06": 0.11}, "net_spin_μB": 0, "structure": "One Cu lies 0.23 Å along the normal and 0.54 Å sideways from a site of Mo, with 5 Te at 2.55 (×3), 2.57 and 2.89 Å and 2 Mo at 3.14 and 3.17 Å. One O lies 0.80 Å inwards and 0.41 Å sideways from a site of Te, with 2 Mo at 1.89 and 1.98 Å. The two sites are 2.71 Å apart. Of the host's atoms, these have drawn together: Mo–Mo from 3.51 to 3.08 Å. The Cu and the O are 3.24 Å apart. Its moments are opposed (a broken-symmetry state), so this isn't a true gap between multiplets."}]}, {"charge": 0, "method": "HSE06", "net_spin_μB": 3, "structure": "One Cu lies 0.71 Å sideways from a site of Mo, with 4 Te at 2.50 Å and 2 Mo at 3.10 Å. From it, that site's other neighbours are 1 Te at 3.75 Å. One O lies 0.95 Å inwards and 0.35 Å sideways from a site of Te, with 2 Mo at 1.92 and 1.94 Å. The two sites are 2.71 Å apart. Of the host's atoms, these have drawn together: Mo–Mo from 3.51 to 3.06 Å. The Cu and the O are 3.19 Å apart.", "largest_moments_μB": ["Mo 0.75", "Mo 0.69", "Mo 0.56", "Mo 0.55", "Mo 0.36", "Mo 0.30", "Mo 0.11"], "Bader_charges_e": ["Cu +0.17", "O -1.05"], "one_electron_levels_in_the_gap_eV": {"HSE06": ["0.05: up, filled, 65% on Mo, 32% on Te", "0.12: up, filled, 46% on Te, 45% on Mo, 5% on O", "0.97: up, empty, 74% on Mo, 24% on Te", "1.13: up, empty, 71% on Te, 15% on Cu, 14% on Mo", "1.46: up, empty, 57% on Mo, 42% on Te", "0.08: down, filled, 65% on Te, 31% on Mo", "0.97: down, empty, 63% on Mo, 31% on Te, 6% on Cu", "1.06: down, empty, 58% on Mo, 36% on Te", "1.17: down, empty, 61% on Te, 26% on Mo, 12% on Cu", "1.43: down, empty, 71% on Mo, 25% on Te"], "r²SCAN+rVV10 with spin–orbit coupling": ["0.04: filled", "0.09: filled", "0.37: empty", "0.55: empty", "0.65 (×2): empty", "0.71: empty", "0.81: empty"]}, "nearest_atoms": ["Cu 0.00 -1.55 -0.03", "O 0.00 1.55 0.74", "Mo 1.52 2.31 -0.15", "Mo -1.54 2.31 -0.16", "Te 1.78 -1.90 -1.74", "Te -1.77 -1.86 1.71", "Te -1.78 -1.90 -1.74", "Te 1.77 -1.87 1.71", "Te 0.00 1.46 -2.28", "Mo -1.89 -4.00 0.00", "Mo 1.89 -4.00 0.00", "Te 3.31 1.25 1.67", "Te -3.32 1.25 1.67", "Te -1.71 4.24 1.72", "Te 1.70 4.25 1.72", "Mo -3.61 -0.86 -0.02", "Mo 3.62 -0.87 -0.02", "Te 0.00 -4.92 -1.75", "Te 0.00 -4.91 1.75", "Mo 0.00 5.30 -0.10"], "next_states_found": [{"higher_by_eV": {"HSE06": 0.02}, "net_spin_μB": 1, "structure": "One Cu lies 0.68 Å sideways from a site of Mo, with 4 Te at 2.50 Å and 2 Mo at 3.10 Å. From it, that site's other neighbours are 1 Te at 3.74 Å. One O lies 0.97 Å inwards and 0.35 Å sideways from a site of Te, with 2 Mo at 1.90 and 1.96 Å. The two sites are 2.71 Å apart. Of the host's atoms, these have drawn together: Mo–Mo from 3.51 to 3.06 Å. The Cu and the O are 3.15 Å apart. Its moments are opposed (a broken-symmetry state), so this isn't a true gap between multiplets."}, {"higher_by_eV": {"HSE06": 0.13}, "net_spin_μB": 1, "structure": "One Cu lies 0.43 Å sideways from a site of Mo, with 1 O at 2.09 Å, 5 Te at 2.67, 2.71 (×2), 2.75 and 2.98 Å and 3 Mo at 3.09, 3.17 and 3.38 Å. One O lies 0.94 Å inwards and 0.33 Å sideways from a site of Te, with 2 Mo at 1.98 Å and 1 Cu at 2.09 Å. The two sites are 2.71 Å apart. Of the host's atoms, these have drawn together: Mo–Mo from 3.51 to 3.10 Å, Te–Te from 3.51 to 3.08 Å and Te–Te from 3.51 to 3.10 Å. The Cu and the O are 2.09 Å apart."}]}, {"charge": -1, "method": "HSE06", "net_spin_μB": 2, "structure": "One Cu lies 0.77 Å sideways from a site of Mo, with 4 Te at 2.50 Å and 2 Mo at 3.07 Å. From it, that site's other neighbours are 1 Te at 3.83 Å. One O lies 1.00 Å inwards and 0.33 Å sideways from a site of Te, with 2 Mo at 1.92 Å. The two sites are 2.71 Å apart. Of the host's atoms, these have drawn together: Mo–Mo from 3.51 to 3.04 Å. The Cu and the O are 3.20 Å apart.", "largest_moments_μB": ["Mo 0.80", "Mo 0.80", "Mo 0.66", "Mo 0.66", "Mo -0.50", "Mo -0.49", "Mo -0.13"], "Bader_charges_e": ["Cu +0.17", "O -1.04"], "one_electron_levels_in_the_gap_eV": {"HSE06": ["0.11 (×2): up, filled, 64% on Mo, 34% on Te", "0.23: up, filled, 50% on Te, 43% on Mo", "1.18: up, empty, 70% on Te, 15% on Cu, 14% on Mo", "1.30: up, empty, 55% on Mo, 42% on Te", "0.18: down, filled, 67% on Te, 28% on Mo", "0.21: down, filled, 72% on Mo, 25% on Te", "1.09: down, empty, 63% on Mo, 30% on Te, 6% on Cu", "1.17: down, empty, 71% on Te, 16% on Cu, 13% on Mo", "1.35: down, empty, 65% on Mo, 25% on Te, 8% on O"], "r²SCAN+rVV10 with spin–orbit coupling": ["0.13 (×2): filled", "0.22 (×2): filled", "0.66 (×2): empty", "0.76 (×2): empty"]}, "charge_correction_eV": 0.65, "nearest_atoms": ["Cu 0.00 -1.56 0.01", "O 0.00 1.56 0.70", "Mo 1.52 2.37 -0.15", "Mo -1.52 2.37 -0.15", "Te 1.79 -1.82 1.73", "Te -1.79 -1.82 1.73", "Te 1.78 -1.84 -1.72", "Te -1.78 -1.84 -1.72", "Te 0.00 1.50 -2.29", "Mo 1.93 -3.96 0.01", "Mo -1.93 -3.96 0.01", "Te 3.31 1.29 1.67", "Te -3.31 1.29 1.67", "Te -1.71 4.30 1.72", "Te 1.71 4.30 1.72", "Mo -3.64 -0.84 -0.02", "Mo 3.64 -0.84 -0.02", "Te 0.00 -4.85 1.74", "Te 0.00 -4.86 -1.72", "Mo 0.00 5.37 -0.10"], "next_states_found": [{"higher_by_eV": {"HSE06": 0.05}, "net_spin_μB": 0, "structure": "One Cu lies 0.75 Å sideways from a site of Mo, with 4 Te at 2.50 Å and 2 Mo at 3.06 Å. From it, that site's other neighbours are 1 Te at 3.78 Å. One O lies 1.00 Å inwards and 0.33 Å sideways from a site of Te, with 2 Mo at 1.92 Å. The two sites are 2.71 Å apart. Of the host's atoms, these have drawn together: Mo–Mo from 3.51 to 3.05 Å. The Cu and the O are 3.18 Å apart. Its moments are opposed (a broken-symmetry state), so this isn't a true gap between multiplets."}, {"higher_by_eV": {"HSE06": 0.08}, "net_spin_μB": 4, "structure": "One Cu lies 0.72 Å sideways from a site of Mo, with 4 Te at 2.50 Å and 2 Mo at 3.12 Å. From it, that site's other neighbours are 1 Te at 3.78 Å. One O lies 0.98 Å inwards and 0.37 Å sideways from a site of Te, with 2 Mo at 1.92 Å. The two sites are 2.71 Å apart. Of the host's atoms, these have drawn together: Mo–Mo from 3.51 to 3.03 Å. The Cu and the O are 3.20 Å apart."}]}, {"charge": -2, "method": "HSE06", "net_spin_μB": 1, "structure": "One Cu lies 0.07 Å along the normal and 0.85 Å sideways from a site of Mo, with 4 Te at 2.48 Å and 2 Mo at 2.98 and 3.00 Å. From it, that site's other neighbours are 1 Te at 3.97 Å. One O lies 1.03 Å inwards and 0.33 Å sideways from a site of Te, with 2 Mo at 1.91 Å. The two sites are 2.70 Å apart. Of the host's atoms, these have drawn together: Mo–Mo from 3.51 to 3.04 Å. The Cu and the O are 3.28 Å apart.", "largest_moments_μB": ["Mo 0.86", "Mo 0.85", "Mo 0.55", "Mo -0.49", "Mo -0.48", "Mo -0.48", "Mo 0.14"], "Bader_charges_e": ["Cu +0.15", "O -1.03"], "one_electron_levels_in_the_gap_eV": {"HSE06": ["0.07: up, filled, 49% on Mo, 48% on Te", "0.13: up, filled, 66% on Mo, 30% on Te", "0.29: up, filled, 55% on Mo, 41% on Te", "0.44: up, filled, 55% on Mo, 39% on Te, 5% on Cu", "1.33: up, empty, 70% on Te, 15% on Cu, 14% on Mo", "0.14: down, filled, 51% on Te, 45% on Mo", "0.24: down, filled, 70% on Mo, 28% on Te", "0.37: down, filled, 51% on Mo, 43% on Te, 5% on Cu", "1.34: down, empty, 71% on Te, 15% on Cu, 14% on Mo", "1.41: down, empty, 66% on Mo, 25% on Te, 8% on O"], "r²SCAN+rVV10 with spin–orbit coupling": ["0.03 (×2): filled", "0.16: filled", "0.24 (×2): filled", "0.36 (×2): filled", "0.85 (×2): empty", "0.95: empty"]}, "charge_correction_eV": 2.61, "nearest_atoms": ["Cu -0.01 -1.61 0.04", "O 0.01 1.61 0.66", "Mo -1.51 2.42 -0.17", "Mo 1.53 2.42 -0.17", "Te 1.76 -1.79 -1.69", "Te -1.80 -1.79 1.74", "Te 1.79 -1.77 1.73", "Te -1.76 -1.80 -1.70", "Mo -1.87 -3.93 0.02", "Te 0.01 1.58 -2.33", "Mo 1.88 -3.93 0.02", "Te -3.30 1.32 1.65", "Te 3.31 1.32 1.65", "Te 1.71 4.34 1.70", "Te -1.70 4.34 1.70", "Mo -3.65 -0.81 -0.02", "Te 0.00 -4.83 1.78", "Mo 3.67 -0.81 -0.02", "Te 0.00 -4.83 -1.73", "Mo 0.00 5.41 -0.11"], "next_states_found": [{"higher_by_eV": {"HSE06": 0.28}, "net_spin_μB": 3, "structure": "One Cu lies 0.90 Å sideways from a site of Mo, with 4 Te at 2.55 Å and 2 Mo at 2.96 Å. From it, that site's other neighbours are 1 Te at 3.89 Å. One O lies 1.00 Å inwards and 0.34 Å sideways from a site of Te, with 2 Mo at 1.92 Å. The two sites are 2.70 Å apart. Of the host's atoms, these have drawn together: Mo–Mo from 3.51 to 3.04 Å. The Cu and the O are 3.33 Å apart. Its moments are opposed (a broken-symmetry state), so this isn't a true gap between multiplets."}, {"higher_by_eV": {"HSE06": 0.36}, "net_spin_μB": 1, "structure": "One Cu lies 0.28 Å along the normal and 0.73 Å sideways from a site of Mo, with 1 O at 2.05 Å, 4 Te at 2.54, 2.74, 2.79 and 2.81 Å and 3 Mo at 2.82, 3.08 and 3.34 Å. From it, that site's other neighbours are 1 Te at 3.50 Å. One O lies 1.05 Å inwards and 0.24 Å sideways from a site of Te, with 2 Mo at 1.96 and 1.99 Å and 1 Cu at 2.05 Å. The two sites are 2.71 Å apart. Of the host's atoms, these have drawn together: Mo–Mo from 3.51 to 3.10 Å. The sheet bends by 0.1 Å across the cell. The Cu and the O are 2.05 Å apart. Its moments are opposed (a broken-symmetry state), so this isn't a true gap between multiplets."}]}], "lowest_neutral_shapes_of_the_search": [{"method": "r²SCAN+rVV10, roughly, in the small cell", "above_the_lowest_eV": 0.0, "net_spin_μB": 1, "structure": "One Cu lies 0.82 Å sideways from a site of Mo, with 4 Te at 2.50 Å and 2 Mo at 2.97 and 3.03 Å. From it, that site's other neighbours are 1 Te at 3.84 Å. One O lies 0.95 Å inwards and 0.33 Å sideways from a site of Te, with 2 Mo at 1.93 and 1.95 Å. The two sites are 2.72 Å apart. Of the host's atoms, these have drawn together: Mo–Mo from 3.54 to 3.10 Å. The Cu and the O are 3.27 Å apart."}, {"method": "r²SCAN+rVV10, roughly, in the small cell", "above_the_lowest_eV": 0.23, "net_spin_μB": 1, "structure": "One Cu lies 0.25 Å along the normal and 0.76 Å sideways from a site of Mo, with 1 O at 2.03 Å, 4 Te at 2.53, 2.67 (×2) and 2.90 Å and 3 Mo at 2.83, 3.14 and 3.25 Å. From it, that site's other neighbours are 1 Te at 3.49 Å. One O lies 0.98 Å inwards and 0.22 Å sideways from a site of Te, with 2 Mo at 1.98 and 2.04 Å and 1 Cu at 2.03 Å. The two sites are 2.71 Å apart. Of the host's atoms, these have drawn together: Mo–Mo from 3.54 to 3.16 Å. The Cu and the O are 2.03 Å apart."}, {"method": "r²SCAN+rVV10, roughly, in the small cell", "above_the_lowest_eV": 0.29, "net_spin_μB": 1, "structure": "One Cu lies 0.16 Å along the normal and 0.84 Å sideways from a site of Mo, with 1 O at 2.01 Å, 4 Te at 2.52, 2.63, 2.65 and 3.19 Å and 3 Mo at 2.77, 3.06 and 3.24 Å. From it, that site's other neighbours are 1 Te at 3.46 Å. One O lies 0.94 Å inwards and 0.28 Å sideways from a site of Te, with 2 Mo at 1.97 and 2.03 Å and 1 Cu at 2.01 Å. The two sites are 2.71 Å apart. Of the host's atoms, these have drawn together: Mo–Mo from 3.54 to 3.16 Å. The Cu and the O are 2.01 Å apart."}], "run_times": ["r²SCAN+rVV10 single point in our DFT code (36 atoms): 14 s on 4 vCPUs (AMD EPYC).", "r²SCAN+rVV10 rough relaxations of the search, up to eight in turn, in our DFT code, 26 runs (36 atoms): 63 to 2,413 s each on 4 vCPUs (AMD EPYC 9755).", "relaxations with a learned potential, and not DFT (36 atoms): 3 s on one shared H100.", "r²SCAN+rVV10 single point in our DFT code, 7 runs (108 atoms): 46 to 350 s each on 16 vCPUs (AMD EPYC, AMD EPYC 9755).", "r²SCAN+rVV10 relaxation in our DFT code, 18 runs (108 atoms): 314 to 1,400 s each on 16 vCPUs (AMD EPYC 9755, Intel Xeon 6975P-C, Intel Xeon Platinum 8488C).", "HSE06 single point in our DFT code (108 atoms): 408 s on 16 vCPUs (AMD EPYC).", "HSE06 relaxation in our DFT code, 23 runs (108 atoms): 26 to 100 s each on one H100.", "HSE06 search for a lower electronic state in our DFT code, 7 runs (108 atoms): 84 to 115 s each on one H100.", "r²SCAN+rVV10 search for a lower electronic state in our DFT code, 6 runs (108 atoms): 1,084 to 1,598 s each on 16 vCPUs (AMD EPYC 9755).", "screened hybrid single point in our DFT code (108 atoms): 43 s on one H200.", "screened hybrid single point with a search for a lower electronic state in our DFT code, 5 runs (108 atoms): 197 to 258 s each on one H100.", "rev-vdW-DF2 single point in our DFT code (108 atoms): 52 s on 16 vCPUs (AMD EPYC).", "rev-vdW-DF2 relaxation with a search for a lower electronic state in our DFT code, 5 runs (108 atoms): 855 to 1,321 s each on 16 vCPUs (AMD EPYC 9755).", "r²SCAN+rVV10 spin–orbit single point in our DFT code (108 atoms): 17 s on one H100.", "r²SCAN+rVV10 spin–orbit single point with a search for a lower electronic state in our DFT code, 5 runs (108 atoms): 73 to 94 s each on one H100.", "r²SCAN+rVV10 search for a lower electronic state in our DFT code, in which at least one calculation stopped for want of memory, 2 runs (108 atoms): 506 to 586 s each on 16 vCPUs (AMD EPYC 9755).", "r²SCAN+rVV10 search for a lower electronic state in our DFT code, 2 runs (108 atoms): 76 to 98 s each on one H100."]}